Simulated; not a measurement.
{"formula": "Mg6HfO8", "space_group": "Fm-3m", "property": "electric field gradients and quadrupole couplings", "method": {"name": "r²SCAN", "program": "dft", "known_error": "In our tests on 74 crystals, 83 quadrupole couplings of various elements lay typically 10% from the measured ones, and within 25% four times in five, though small ones can be far off."}, "notes": ["The gradients are for atoms at rest. Vzz is the tensor's principal value of largest size. A coupling is the size of eQVzz/h, for the isotope's tabulated quadrupole moment Q (Stone, IAEA, INDC(NDS)-0833, 2021). A site's number counts its element's sites in the structure's order.", "Spin–orbit coupling is left out, which can move the gradients at and beside Hf. In our tests it moved some heavy elements' by next to nothing, and Bi's in Bi₂Se₃ by over half.", "The remaining notes are on the crystal's structure and ground state.", "The gap in r²SCAN is typically 20 to 30% too narrow, by our tests."], "values": {"sites": {"Mg": {"Vzz_1e21_V_per_m2": 0.107, "asymmetry": 0.05, "Vzz_axis": "along ⟨110⟩", "isotope": "25Mg", "quadrupole_coupling_size_MHz": 0.513, "highest_NQR_line_MHz": 0.154}, "Hf": {"Vzz_1e21_V_per_m2": 0.0}, "O1": {"Vzz_1e21_V_per_m2": 0.0}, "O2": {"Vzz_1e21_V_per_m2": -3.99, "asymmetry": 0.0, "isotope": "17O", "quadrupole_coupling_size_MHz": 2.47, "highest_NQR_line_MHz": 0.741}}}, "structure": {"cell": {"a": 8.563}, "sites": [["Mg", "24d", 0, 0.25, 0.25], ["Hf", "4a", 0, 0, 0], ["O", "8c", 0.25, 0.25, 0.25], ["O", "24e", 0.2393, 0, 0]], "relaxed_in": "r²SCAN", "starting_structure": "a guess, made by putting other elements into a structure that a learned potential had relaxed, and scaling its cell"}, "ground_state": {"method": "r²SCAN", "program": "dft", "energy_above_hull_meV_per_atom": 120, "magnetic_order": "none"}, "notes_on_the_results": {"notes": ["Among the atoms of Mg, Vzz lies along 6 different directions."]}, "run_times": {"this_property": ["r²SCAN single point with electric field gradients (15 atoms, 6×6×6 k-mesh): 8 s on 4 vCPUs (AMD EPYC)."]}}